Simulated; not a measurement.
{"material": "amorphous SiO₂/largely crystalline HfO₂ with an oxide layer of 75% Ra and 25% Y", "family": "dipole layers between amorphous silica and largely crystalline hafnia", "design": {"dopant": "Ra", "codopant": "Y", "share": 25}, "added_cations_1e14_per_cm2": {"Ra": 5.44, "Y": 1.81}, "method": "Learned potentials made this structure. NEP89 quenched the two films, and PET-MAD relaxed them, and then, with every mass set to 25 u, melted the middle of the stack at 5000 K, held it at 3200 K for 4.5 ps, cooled it to 1400 K in 9 ps and then to 100 K, and relaxed it. r²SCAN at 500 eV (PAW, Γ point, dipole correction) then relaxed it for up to 12 steps, towards 0.12 eV/Å. Atoms tagged 0 stayed where the potentials put them, and those tagged 2 moved as one body. The undoped stacks' and crystalline oxides' values were calculated beforehand in the DFT code, with the same PAW files. A threshold shift is the vacuum step of a blank, which is the same stack with a layer of HfO₂, less this stack's.", "check_against_measurements": "This method missed its check: for six elements, differences between mean shifts were 0.32 V off, where 0.25 was allowed and predicting no change gives 0.44. That supports a large change's direction, and not its size. The other quantities are unchecked. No measured shift was compared for Ra. Measured with Y alone, in other stacks: −0.14 V for 0.1 nm of its oxide, and −0.22 V for 0.7 nm (Zheng et al., IEEE Transactions on Electron Devices, 2022).", "limits": "There is no silicon channel, gate metal or fixed charge, and the layer was put at the interface by hand. The potentials have no explicit long-range electrostatics. PET-MAD's energies favour large dipoles more than r²SCAN's do, so it probably exaggerates differences between layers. The slab's free faces can set its gap. The melt's height is fixed by an assumed volume for each oxide, which the added thickness mostly repeats.", "note": "This is one small glass. Its step scatters from glass to glass by 0.6 to 1.2 V, depending on the layer, so only the mean of many is a prediction. A state's shares are as the DFT code divides it among the atoms, and another division would give other shares.", "zero_of_the_shifts": "The blank only adds HfO₂ to HfO₂, which should shift nothing, yet its vacuum step lies 0.26 ± 0.05 V from that of the stack with no layer, for an unknown cause. So the zero of these shifts is unsure by about that much, and those from the blank were mostly more negative than the measured ones.", "threshold_shift_of_all_cells_V": {"mean": -0.952, "standard_error": 0.089, "cells": 128, "mean_from_the_stack_with_no_layer": -0.687}, "r2SCAN": {"vacuum_step_hafnia_less_silica_eV": -1.802, "slab_gap_eV": 4.072, "highest_filled_state_shares": {"Si": 0.01, "O": 0.9, "Hf": 0.01, "Y": 0.03, "Ra": 0.05}, "lowest_empty_state_shares": {"Si": 0.0, "O": 0.39, "Hf": 0.61, "Y": 0.0, "Ra": 0.0}, "threshold_shift_V": -0.503, "largest_force_left_eV_per_angstrom": 0.083, "dopants": {"Ra": {"effective_coordination_number": 5.64, "oxygen_bond_angstrom": 2.784, "share_of_its_oxygens_on_Si": 0.42, "share_of_its_oxygens_on_Hf": 0.54}, "Y": {"effective_coordination_number": 4.73, "oxygen_bond_angstrom": 2.216, "share_of_its_oxygens_on_Si": 0.44, "share_of_its_oxygens_on_Hf": 0.44}}, "Si_O_Si_bridges": 44, "oxygens_on_one_Si": 8, "O_O_bonds": 0}, "structure_from_the_learned_potentials": {"cell_angstrom": [10.5, 10.5, 30.0], "elements": "Si O Si Si Si O O Si O O Si O O O O O Si O Si O O O O Si O Si Si O O O O Si O O O Si Si Si O O O Si Si Si Si O Si O O O O O O Si O O Si O O O O O O O O O Si O O Si O O Hf Hf O O O O Hf O Hf O O O O O O O Hf O O O O Hf Hf O O O Hf Hf O O Hf Hf O O O Hf O O O O O O O Hf Hf O Hf O O O O O O O O Hf O Hf O Hf Hf O O Hf O Hf O Hf O Hf Hf O Y O Ra O O O O Ra Ra Ra O Ra O O Y O Ra", "tags": "00010100000110000111010101100011010000111011011010101100001101001110101121222121112211121121222212212221221122112221221111221112121121122122111111111111111111111", "positions_angstrom": [[4.517, 4.554, 6.261], [3.075, 4.313, 6.954], [4.161, 9.939, 6.278], [6.065, 6.654, 13.616], [8.043, 7.101, 6.344], [1.374, 9.642, 10.586], [4.951, 3.144, 5.604], [3.866, 0.668, 8.759], [1.1, 3.578, 8.621], [8.564, 9.489, 8.71], [5.426, 1.963, 6.621], [0.361, 10.499, 13.011], [4.018, 1.587, 12.765], [9.339, 2.092, 8.349], [1.422, 2.11, 6.514], [8.844, 5.83, 5.747], [1.598, 0.598, 7.094], [3.246, 9.664, 12.343], [4.4, 0.316, 11.923], [9.144, 9.928, 11.174], [9.036, 8.365, 6.406], [3.97, 8.153, 10.459], [6.899, 2.22, 7.187], [8.98, 6.728, 14.284], [2.257, 0.732, 8.573], [5.496, 7.494, 10.682], [8.481, 8.805, 10.195], [7.51, 6.721, 7.841], [4.508, 1.939, 7.975], [8.569, 0.456, 6.452], [5.704, 8.089, 14.301], [0.03, 7.178, 11.808], [5.689, 4.797, 7.368], [1.75, 5.026, 14.019], [2.621, 10.382, 6.059], [6.006, 6.187, 8.14], [9.541, 4.578, 6.463], [8.461, 1.982, 6.968], [6.904, 8.347, 10.482], [5.64, 6.191, 9.706], [9.541, 7.567, 10.569], [9.264, 9.726, 7.242], [0.359, 4.798, 13.248], [2.586, 8.711, 11.204], [1.624, 3.633, 7.068], [1.659, 7.493, 11.743], [0.193, 10.463, 11.404], [5.227, 0.574, 5.806], [5.385, 6.76, 12.133], [0.638, 4.596, 6.204], [0.331, 3.232, 12.831], [5.017, 7.252, 7.419], [0.218, 1.492, 10.874], [6.121, 9.678, 13.954], [9.304, 4.631, 8.096], [4.519, 5.859, 5.27], [5.155, 7.275, 5.793], [0.322, 10.137, 7.287], [7.689, 9.741, 14.252], [5.776, 10.058, 12.382], [6.736, 7.377, 5.409], [0.129, 5.572, 11.866], [4.384, 8.617, 5.372], [4.37, 9.854, 7.918], [9.98, 7.618, 13.302], [9.55, 3.683, 10.494], [9.823, 2.609, 11.659], [8.979, 3.137, 5.946], [7.645, 6.456, 13.388], [10.008, 3.449, 8.981], [4.321, 0.571, 10.31], [8.54, 2.112, 12.445], [3.75, 2.96, 23.21], [2.11, 6.884, 20.629], [8.993, 1.549, 22.725], [3.752, 1.587, 24.684], [2.003, 4.077, 22.908], [7.677, 10.422, 20.549], [0.251, 2.963, 23.205], [7.306, 2.706, 21.17], [5.647, 3.554, 20.332], [0.236, 1.74, 15.47], [5.499, 1.549, 22.724], [3.748, 6.847, 24.655], [1.766, 2.759, 18.909], [1.913, 8.069, 18.96], [5.732, 1.677, 19.398], [2.005, 9.334, 22.896], [5.536, 7.082, 20.171], [5.475, 9.264, 19.571], [7.251, 4.408, 24.728], [9.076, 5.279, 19.523], [3.747, 4.405, 24.73], [0.254, 8.217, 23.176], [5.499, 5.555, 24.294], [8.999, 4.074, 22.913], [9.861, 10.358, 17.712], [3.756, 9.643, 24.714], [9.003, 0.293, 24.302], [0.246, 9.338, 19.193], [5.498, 4.075, 22.918], [0.253, 4.408, 24.723], [7.253, 8.214, 23.18], [3.059, 4.328, 18.935], [0.25, 6.847, 24.648], [5.496, 6.802, 22.702], [3.699, 3.11, 20.932], [8.896, 6.932, 20.557], [5.508, 9.332, 22.899], [2.003, 6.807, 22.698], [5.208, 10.495, 14.955], [6.534, 5.342, 20.318], [7.248, 1.589, 24.685], [0.255, 9.645, 24.714], [0.252, 1.588, 24.675], [8.913, 1.369, 20.716], [3.755, 8.215, 23.178], [7.248, 6.848, 24.657], [10.428, 3.875, 19.313], [3.721, 8.11, 21.008], [10.21, 3.76, 17.286], [8.997, 2.352, 18.986], [8.995, 6.804, 22.699], [7.257, 9.644, 24.719], [5.873, 7.021, 18.176], [3.905, 9.55, 17.243], [3.635, 0.344, 20.699], [2.002, 5.555, 24.287], [0.238, 7.857, 21.009], [7.248, 2.961, 23.211], [1.335, 5.215, 19.898], [5.742, 0.345, 20.788], [9.0, 5.555, 24.289], [9.172, 8.06, 18.95], [7.229, 7.864, 21.07], [5.506, 0.293, 24.303], [2.006, 1.551, 22.722], [9.584, 1.738, 17.089], [9.003, 9.332, 22.897], [2.006, 0.293, 24.3], [2.516, 5.045, 17.218], [1.947, 1.455, 20.504], [3.466, 9.465, 19.108], [4.968, 3.953, 18.447], [9.046, 0.861, 14.054], [3.812, 5.856, 20.024], [2.383, 0.225, 14.776], [0.215, 2.771, 21.059], [7.972, 1.602, 16.067], [3.148, 2.654, 15.318], [5.375, 5.505, 14.493], [3.948, 7.063, 16.349], [7.374, 9.205, 17.344], [7.603, 5.192, 17.237], [1.871, 0.176, 18.864], [5.168, 1.861, 16.665], [9.709, 5.208, 14.35], [0.15, 0.214, 20.663], [1.442, 3.746, 15.826], [8.6, 7.163, 15.764], [3.867, 4.05, 12.797]]}, "structure_after_r2SCAN": {"cell_angstrom": [10.5, 10.5, 30.0], "elements": "Si O Si Si Si O O Si O O Si O O O O O Si O Si O O O O Si O Si Si O O O O Si O O O Si Si Si O O O Si Si Si Si O Si O O O O O O Si O O Si O O O O O O O O O Si O O Si O O Hf Hf O O O O Hf O Hf O O O O O O O Hf O O O O Hf Hf O O O Hf Hf O O Hf Hf O O O Hf O O O O O O O Hf Hf O Hf O O O O O O O O Hf O Hf O Hf Hf O O Hf O Hf O Hf O Hf Hf O Y O Ra O O O O Ra Ra Ra O Ra O O Y O Ra", "tags": "00010100000110000111010101100011010000111011011010101100001101001110101121222121112211121121222212212221221122112221221111221112121121122122111111111111111111111", "positions_angstrom": [[4.517, 4.554, 6.261], [3.075, 4.313, 6.954], [4.161, 9.939, 6.278], [6.26, 7.015, 13.664], [8.043, 7.101, 6.344], [1.512, 9.791, 10.75], [4.951, 3.144, 5.604], [3.866, 0.668, 8.759], [1.1, 3.578, 8.621], [8.564, 9.489, 8.71], [5.426, 1.963, 6.621], [0.413, 10.728, 13.101], [3.892, 1.739, 12.635], [9.339, 2.092, 8.349], [1.422, 2.11, 6.514], [8.844, 5.83, 5.747], [1.598, 0.598, 7.094], [3.443, 9.681, 12.434], [4.44, 0.45, 11.924], [9.275, 9.97, 11.171], [9.036, 8.365, 6.406], [4.091, 8.243, 10.47], [6.899, 2.22, 7.187], [9.163, 6.934, 14.262], [2.257, 0.732, 8.573], [5.596, 7.56, 10.713], [8.588, 8.846, 10.225], [7.51, 6.721, 7.841], [4.508, 1.939, 7.975], [8.569, 0.456, 6.452], [5.948, 8.502, 14.254], [0.184, 7.214, 11.772], [5.689, 4.797, 7.368], [1.844, 4.991, 13.976], [2.621, 10.382, 6.059], [6.006, 6.187, 8.14], [9.541, 4.578, 6.463], [8.461, 1.982, 6.968], [7.011, 8.405, 10.54], [5.699, 6.258, 9.721], [9.668, 7.613, 10.547], [9.264, 9.726, 7.242], [0.408, 4.84, 13.278], [2.727, 8.796, 11.265], [1.624, 3.633, 7.068], [1.805, 7.526, 11.664], [0.269, 10.586, 11.503], [5.227, 0.574, 5.806], [5.5, 6.904, 12.206], [0.638, 4.596, 6.204], [0.147, 3.282, 12.904], [5.017, 7.252, 7.419], [0.214, 1.596, 10.89], [6.33, 10.109, 13.961], [9.304, 4.631, 8.096], [4.519, 5.859, 5.27], [5.155, 7.275, 5.793], [0.322, 10.137, 7.287], [7.894, 10.231, 14.305], [5.919, 10.454, 12.399], [6.736, 7.377, 5.409], [0.226, 5.607, 11.873], [4.384, 8.617, 5.372], [4.37, 9.854, 7.918], [10.204, 7.736, 13.257], [9.513, 3.752, 10.468], [9.749, 2.681, 11.64], [8.979, 3.137, 5.946], [7.822, 6.798, 13.344], [10.008, 3.449, 8.981], [4.338, 0.569, 10.293], [8.465, 2.152, 12.403], [4.028, 3.512, 23.4], [2.375, 7.396, 20.799], [9.271, 2.102, 22.915], [4.03, 2.14, 24.875], [2.281, 4.63, 23.098], [7.91, 10.989, 20.982], [0.529, 3.516, 23.396], [7.654, 3.372, 21.37], [5.934, 4.114, 20.534], [0.534, 2.135, 15.646], [5.777, 2.102, 22.914], [4.026, 7.4, 24.846], [2.117, 3.288, 19.094], [2.14, 8.59, 19.148], [6.06, 2.22, 19.706], [2.283, 9.887, 23.086], [5.807, 7.641, 20.256], [5.712, 9.804, 19.715], [7.529, 4.961, 24.919], [9.393, 5.782, 19.658], [4.025, 4.958, 24.921], [0.532, 8.77, 23.367], [5.777, 6.108, 24.484], [9.277, 4.627, 23.104], [10.074, 10.81, 17.901], [4.035, 10.196, 24.905], [9.282, 0.846, 24.492], [0.44, 9.835, 19.417], [5.776, 4.628, 23.108], [0.531, 4.96, 24.913], [7.531, 8.767, 23.371], [3.38, 4.884, 19.026], [0.528, 7.4, 24.838], [5.774, 7.355, 22.892], [4.016, 3.672, 21.173], [9.1, 7.406, 20.73], [5.786, 9.885, 23.089], [2.281, 7.36, 22.888], [5.421, 10.902, 14.993], [6.868, 5.931, 20.447], [7.526, 2.142, 24.876], [0.533, 10.198, 24.905], [0.531, 2.141, 24.866], [9.141, 1.943, 20.909], [4.033, 8.768, 23.368], [7.526, 7.4, 24.847], [10.727, 4.393, 19.429], [3.971, 8.649, 21.19], [10.534, 4.2, 17.426], [9.299, 2.844, 19.138], [9.273, 7.357, 22.889], [7.535, 10.197, 24.91], [6.088, 7.548, 18.29], [4.1, 10.144, 17.418], [3.862, 0.887, 20.865], [2.28, 6.108, 24.477], [0.483, 8.357, 21.2], [7.526, 3.514, 23.402], [1.651, 5.737, 20.008], [5.965, 0.803, 21.001], [9.278, 6.108, 24.479], [9.367, 8.56, 19.162], [7.47, 8.392, 21.269], [5.784, 0.846, 24.493], [2.284, 2.104, 22.913], [9.857, 2.189, 17.239], [9.281, 9.885, 23.087], [2.284, 0.846, 24.49], [2.858, 5.547, 17.296], [2.177, 1.987, 20.684], [3.668, 9.995, 19.271], [5.294, 4.434, 18.63], [9.293, 1.335, 14.183], [4.102, 6.413, 20.157], [2.653, 0.603, 14.809], [0.478, 3.331, 21.235], [8.247, 2.048, 16.22], [3.512, 3.027, 15.509], [5.648, 5.968, 14.704], [4.191, 7.641, 16.368], [7.736, 9.504, 17.148], [7.762, 5.565, 17.439], [2.058, 0.691, 19.096], [5.465, 2.111, 16.955], [9.792, 5.386, 14.355], [0.354, 0.747, 20.872], [1.804, 4.103, 15.984], [8.849, 7.447, 15.732], [4.261, 4.192, 13.076]]}, "run_times": ["melt and quench of 2 cells with the learned potential PET-MAD, 64 runs (161 atoms): 4,298 to 8,013 s each on 4 vCPUs (AMD EPYC).", "r²SCAN relaxation, 128 runs (161 atoms): 317 to 2,439 s each on 16 vCPUs (AMD EPYC, Intel Xeon).", "HSE06 single point, 4 runs (161 atoms): 705 to 939 s each on 16 vCPUs (AMD EPYC, Intel Xeon)."]}